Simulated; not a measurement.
{"formula": "TlSe", "space_group": "I4/mcm", "property": "the band gap in LAK, TASK, mTASK or HLE17, semilocal stand-ins for a hybrid", "method": {"name": "a meta-GGA made for gaps, starting from the crystal as relaxed in r²SCAN+rVV10", "program": "VASP 6.6.1", "settings": {"functional": "HLE17"}, "run_in": "HLE17", "in_general": "Each meta-GGA is self-consistent on the ground state's structure and magnetic order, without spin–orbit coupling. In our tests against measured gaps, mean errors for s–p semiconductors and wide-gap insulators were: TASK +0.1 and −0.5 eV, mTASK +0.4 and +0.5, LAK −0.2 and −2.4, HLE17 −0.3 and −1.7, and r²SCAN −0.6 and −2.5. All were low for oxides with empty d shells, and TASK averaged −0.7 in oxides and fluorides. VASP gives the levels, and our own scripts find the band edges. Any check in GPAW calls Libxc through a wrapper of our own for LAK and HLE17, and makes some of its PAW files afresh.", "caveats": ["HLE17's authors scaled its exchange and correlation empirically, partly to match semiconductors' measured band gaps, and this crystal may have been among those used."]}, "values": {"band_gap_in_HLE17_in_eV": 0.38, "excess_of_the_least_direct_gap_over_the_band_gap_in_HLE17_in_eV": 0.68}, "structure": {"cell": {"a": 8.023, "c": 7.027}, "sites": [["Tl", "4a", 0, 0, 0.25], ["Tl", "4b", 0, 0.5, 0.25], ["Se", "8h", 0.1802, 0.6802, 0]], "relaxed_in": "r²SCAN+rVV10", "starting_structure": "a measured one from the Crystallography Open Database"}, "notes_on_the_results": {"notes": ["Band gap in HLE17, by VASP, on the structure that r²SCAN+rVV10 gave: 0.38 eV, indirect, from the zone-boundary point k = (1, 0, 0) to a point near k = (0.5, 0.5, 0.26). The least direct gap is 1.05 eV, at a point near k = (0, 0, 0.82). Here k is in the reciprocal axes of the conventional cell.", "Band gap in r²SCAN+rVV10 itself, by our DFT code in the ground state: 0.14 eV, indirect, from the zone-boundary point k = (1, 0, 0) to a point near k = (0.5, 0.5, 0.26)."]}, "run_times": {"this_calculation": ["VASP, HLE17 ground state and band-edge search (8 atoms, 5×5×5 k-mesh): 3.3 min on 16 vCPUs (AMD EPYC)."]}}